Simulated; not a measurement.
{"title": "Electromigration: the electrons' wind on dissolved Rh as it jumps into a vacancy of Ir", "method": "Plane-wave PAW DFT, at 570 eV with a Fermi–Dirac smearing of 0.1 eV and no spin–orbit coupling, in a cell of 64 sites at the cold lattice. r²SCAN relaxed this named jump's ends, from shaken starts, and its path, by a nudged elastic band of five images, and searched its start and top for lower electronic states. Other routes through the crystal weren't searched here. On a spline through that band, and with no further relaxation, 9 images (half of them by symmetry) gave self-consistent Hamiltonians on 5×5×5 k-points, which the program projected on s, p and d orbitals on 2×2×2. The highest energy is that of a parabola through the top three. The wind is from our own script, and not from that program. It sets each Hamiltonian into the infinite crystal, solves for the scattered waves at the Fermi level (broadened by 0.06 eV) to all orders, fills them as a current would with one relaxation time for all, and sums their work on the atom and its yielding neighbours. Between images it interpolates the Hamiltonians by a cubic, and takes more points of that wherever the force peaks. PBEsol, RPBE and LAK take the same path, scaled to each one's own volume of the crystal, and start from the same spin state. This is a jump in the bulk, whereas atoms in a thin line mostly move along its boundaries and faces. LAK's energies aren't given.", "our tests": "From cells of 64 sites to ones of 108 or 125, r²SCAN's K changed by 1 to 11% for the own atoms of Al, Cu and Mo, by 9 µΩ·cm (over half of a value near zero) for Rh's, and by 40% for Ni in NiAl. From about 100 sites to twice as many, it changed by 7% for that jump and by 4% for one of Al in CuAl2. Twice as many images changed it by 2% or less for Mn in Cu and Nb in Al3Nb, by 3 and 12 µΩ·cm (17% and nearly all, of values near zero) for Ir in IrAl and Rh in RhSi, and by 6 to 48% for Co in Cu, Rh, Ir, W and Co2Si, whose electronic state seems to switch on the way. A band of 11 images changed it by at most 5% in five crooked jumps, and twice the broadening raised Mo's by 11%. On unrelaxed jumps in PBEsol, a rough second route through the program's own linear response gave the force at the top within about 15% in Cu and Al and 35% in Mo. The single relaxation time is untested, and matters most where electrons and holes nearly cancel.", "lab check": "This method missed its lab check. Against 14 firmly measured effective charges times resistivities, nearly all in noble or simple metals, the main method had the wrong sign in 1 (sodium, whose cold cell distorted), and erred by a factor of 1.7 on average, with a wrong sign counted as tenfold. Against 14 less certain ones it had the wrong sign in 4, and the factor was 3.3. In transition metals its sign was wrong in 3 of 4. Most measurements include the direct force, and laboratories differ severalfold. We found none for Ru, Mo, Rh, Ir, W or a compound.", "host": {"formula": "Ir", "structure": "fcc", "space group": "Fm-3m (225)", "a, b and c in r²SCAN, Å": [3.846, 3.846, 3.846]}, "jump": {"sites": "from the Ir site to another", "length, Å": 2.72, "in units of a, b and c": [0.0, 0.5, 0.5]}, "result": {"about": "K is the current's work over the whole jump, divided by the jump's length, the charge e and the current density. It's negative where the atom is pushed along the electrons' flow, towards the anode, and K over the metal's resistivity is the wind's part of this jump's effective charge Z*. The field's direct force isn't in it. An element's measured Z* combines all the jumps that carry it through the crystal, and a solute's also has the flow of vacancies around it.", "the wind's coefficient K, in µΩ·cm, for a current along the jump": {"r²SCAN": -5, "PBEsol": -2, "RPBE": -1, "LAK": -5}, "K with the Fermi level 0.05 eV lower and higher, in r²SCAN": [-6, -4], "direction": "The direction is uncertain, as a value lies within 20 µΩ·cm of zero or changes sign with the Fermi level. K's real sign may be the opposite, since this method often had the wrong sign against the few, uncertain measurements in transition metals.", "the size of its mean force at 10 MA/cm², in r²SCAN, eV/µm": 0.005, "the highest energy over the start, with no current, eV": {"r²SCAN": 2.19, "PBEsol": 2.32, "RPBE": 2.04}, "rates": {"about": "The common logarithm of (kT/h) exp(−E/kT), per second, for this jump once the vacancy is there, with the highest energy as E. The prefactor is assumed, so it may be a power of ten or two off. In our tests, larger cells changed such barriers by up to 7%, or by up to about 2.5 powers of ten at 105 °C.", "105 °C": {"r²SCAN": -16.3, "PBEsol": -18.0, "RPBE": -14.3}, "400 °C": {"r²SCAN": -3.2, "PBEsol": -4.2, "RPBE": -2.1}}}, "along the path, in r²SCAN": {"the atom's progress along the jump at each image, Å": [0.03, 0.34, 0.67, 1.01, 1.36, 1.71, 2.05, 2.38, 2.69], "energy at each image, eV": [0.0, 0.32, 1.1, 1.93, 2.19, 1.93, 1.1, 0.32, 0.0], "K in each stretch between images, µΩ·cm": [-126, -34, 80, 45, 44, 80, -34, -126], "its nearest atoms in r²SCAN, Å": {"at the start": ["6 Ir at 2.71", "4 Ir at 2.73", "1 Ir at 2.76"], "at the top": ["4 Ir at 2.51", "4 Ir at 2.94"]}, "the whole defect's resistivity, µΩ·cm per at.%": {"by our script, with Ziman's formula, along the jump": {"at the start": 4.29, "at the middle image": 7.42}}}, "series": ["The electrons' wind on dissolved Rh in conductors for wiring", "The electrons' wind on atoms that jump 2.72 Å into a vacancy of Ir"], "structures, in r²SCAN": {"crystal": {"primitive vectors, Å": [[0.0, 1.9228, 1.9228], [1.9228, 0.0, 1.9228], [1.9228, 1.9228, 0.0]], "atoms, Å": ["Ir 0 0 0"], "supercell, in primitive vectors": [[4, 0, 0], [0, 4, 0], [0, 0, 4]]}, "the jump's two sites, Å": [[0.0, 0.0, 0.0], [0.0, 1.9228, 1.9228]], "the atom and its nearest at the start, from its first site": ["Rh 0 0.024 0.024", "Ir 1.923 1.928 0.008", "Ir 1.923 0.008 1.928", "Ir 0 -1.9 1.927", "Ir 0 1.927 -1.9", "Ir -1.923 0.008 1.928", "Ir -1.923 1.928 0.008", "Ir -1.921 -1.917 0.001", "Ir -1.921 0.001 -1.917", "Ir 1.921 0.001 -1.917", "Ir 1.921 -1.917 0.001", "Ir 0 -1.925 -1.925", "Ir 0 0.013 3.826", "Ir 0 3.827 0.013", "Ir -3.835 0 0", "Ir 3.835 0 0.001", "Ir 0 -3.837 0", "Ir 0 0 -3.837"], "the atom and its nearest at the top, from its first site": ["Rh 0 0.961 0.962", "Ir 2.074 1.957 -0.034", "Ir -2.074 -0.034 1.957", "Ir 2.074 -0.034 1.957", "Ir -2.074 1.957 -0.035", "Ir 0 -1.829 1.888", "Ir 0 3.752 0.035", "Ir 0 1.889 -1.832", "Ir 0 0.034 3.755", "Ir -1.911 -0.003 -1.894", "Ir 1.91 3.817 1.927", "Ir 1.911 1.926 3.816", "Ir -1.911 1.926 3.816", "Ir -1.91 3.817 1.925", "Ir 1.911 -0.003 -1.893", "Ir 1.91 -1.894 -0.003", "Ir -1.91 -1.894 -0.004", "Ir 0 3.815 3.815", "Ir 0 -1.893 -1.893"]}, "run_times": ["r²SCAN relaxation of the perfect crystal (1 atoms): 4 s on 8 vCPUs (AMD EPYC).", "r²SCAN relaxations and nudged elastic band in the DFT code (63 atoms): 3,685 s on 16 vCPUs (AMD EPYC).", "r²SCAN single points along a jump, with their models in local orbitals, in the DFT code (63 atoms): 1,707 s on 16 vCPUs (AMD EPYC).", "PBEsol stresses of the perfect crystal, for its volume, in the DFT code (1 atoms): 7 s on 8 vCPUs (AMD EPYC).", "PBEsol single points along a jump, with their models in local orbitals, in the DFT code (63 atoms): 858 s on 16 vCPUs (Intel Xeon 6975P-C).", "RPBE stresses of the perfect crystal, for its volume, in the DFT code (1 atoms): 7 s on 8 vCPUs (AMD EPYC).", "RPBE single points along a jump, with their models in local orbitals, in the DFT code (63 atoms): 2,029 s on 16 vCPUs (Intel Xeon).", "LAK stresses of the perfect crystal, for its volume, in the DFT code (1 atoms): 8 s on 8 vCPUs (AMD EPYC).", "LAK single points along a jump, with their models in local orbitals, in the DFT code (63 atoms): 1,289 s on 16 vCPUs (Intel Xeon 6975P-C).", "r²SCAN residual resistivity in the DFT code (63 atoms): 198 s on 16 vCPUs (AMD EPYC)."]}